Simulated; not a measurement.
{"formula": "C10H15ClN4O4", "space_group": "P2_1", "property": "relaxed structure and formation energy", "method": {"name": "r²SCAN+rVV10", "program": "dft", "known_error": "On molecular and organic crystals with hydrogen in our tests, none with a Hubbard U, it put 14 formation energies 0.1 eV per atom below their measured enthalpies, and made volumes 5% too small, on average. Its competing phases and elements may have used any of our builds. Put on one zero, their energies agreed within 0.13 meV per atom in nine of ten, but about one magnetic run in fifty ended in another state."}, "notes": ["The hull is built from a list of measured and predicted phases of these elements, in the same method. Most of those were relaxed by a learned potential and then loosely by DFT, which in a few left the potential's cell as it was.", "The formation energy leaves out zero-point energy, which matters with so much hydrogen.", "The cohesive energy is relative to free atoms, and not to free molecules.", "An organic compound can lie far above the hull and still keep, since its bonds change only over high barriers.", "The groups are judged by their atoms' distances, and leave out bonds to metals.", "A label such as C1 counts that element's sites, in the structure's order.", "The formation energy is relative to graphite, H₂ molecules, O₂ molecules, N₂ molecules and Cl₂ molecules.", "Our list of phases has no other structure of this formula, so none was compared.", "In a crystal of molecules, the gap in r²SCAN+rVV10 was typically 35 to 45% narrower than by G₀W₀ in our tests."], "structure": {"cell": {"a": 9.439, "b": 5.138, "c": 12.678, "beta": 106.21}, "sites": [["C", "2a", 0.0275, 0, 0.09], ["C", "2a", 0.0464, 0.8037, 0.1822], ["C", "2a", 0.1406, 0.5919, 0.5067], ["C", "2a", 0.1888, 0.8006, 0.3734], ["C", "2a", 0.2351, 0.8816, 0.7396], ["C", "2a", 0.2805, 0.0872, 0.1368], ["C", "2a", 0.2837, 0.8951, 0.4729], ["C", "2a", 0.3099, 0.894, 0.2303], ["C", "2a", 0.3142, 0.8841, 0.8613], ["C", "2a", 0.3252, 0.7423, 0.6737], ["H", "2a", 0.0048, 0.1913, 0.1199], ["H", "2a", 0.049, 0.3145, 0.7858], ["H", "2a", 0.0202, 0.8898, 0.6806], ["H", "2a", 0.065, 0.4441, 0.979], ["H", "2a", 0.0555, 0.6059, 0.1519], ["H", "2a", 0.0959, 0.4521, 0.5525], ["H", "2a", 0.2238, 0.0875, 0.7144], ["H", "2a", 0.2468, 0.9784, 0.9072], ["H", "2a", 0.2629, 0.2817, 0.1675], ["H", "2a", 0.3333, 0.7023, 0.2002], ["H", "2a", 0.3357, 0.5374, 0.6967], ["H", "2a", 0.3737, 0.0937, 0.1018], ["H", "2a", 0.4034, 0.9515, 0.2976], ["H", "2a", 0.4221, 0.9767, 0.8785], ["H", "2a", 0.4342, 0.8268, 0.6871], ["O", "2a", 0.0959, 0.7629, 0.7196], ["O", "2a", 0.1549, 0.0129, 0.0507], ["O", "2a", 0.3796, 0.2511, 0.4136], ["O", "2a", 0.4015, 0.2104, 0.5888], ["N", "2a", 0.098, 0.6179, 0.3981], ["N", "2a", 0.1786, 0.8711, 0.2692], ["N", "2a", 0.2504, 0.7518, 0.5564], ["N", "2a", 0.3599, 0.1274, 0.4925], ["Cl", "2a", 0.346, 0.5581, 0.9177]], "relaxed_in": "r²SCAN+rVV10", "before_relaxation": {"source": "a measured one from the Crystallography Open Database", "space_group": "P2_1", "cell": {"a": 9.684, "b": 5.292, "c": 12.823, "beta": 106.47}, "sites": [["C", "2a", 0.0322, 0, 0.0942], ["C", "2a", 0.0482, 0.8138, 0.1852], ["C", "2a", 0.1406, 0.5987, 0.5041], ["C", "2a", 0.1882, 0.8031, 0.3743], ["C", "2a", 0.2355, 0.88, 0.7368], ["C", "2a", 0.2803, 0.0686, 0.1397], ["C", "2a", 0.2799, 0.8912, 0.473], ["C", "2a", 0.3055, 0.8838, 0.2319], ["C", "2a", 0.3138, 0.8806, 0.8571], ["C", "2a", 0.3205, 0.7398, 0.6717], ["H", "2a", 0.017, 0.1673, 0.1198], ["H", "2a", 0.0354, 0.3211, 0.7874], ["H", "2a", 0.035, 0.8494, 0.692], ["H", "2a", 0.052, 0.4562, 0.9648], ["H", "2a", 0.056, 0.6438, 0.1592], ["H", "2a", 0.0987, 0.4834, 0.5407], ["H", "2a", 0.2227, 0.0553, 0.7113], ["H", "2a", 0.257, 0.9734, 0.8956], ["H", "2a", 0.269, 0.2368, 0.1661], ["H", "2a", 0.3235, 0.717, 0.2072], ["H", "2a", 0.3318, 0.5644, 0.6945], ["H", "2a", 0.3634, 0.0704, 0.1116], ["H", "2a", 0.389, 0.9344, 0.2901], ["H", "2a", 0.4051, 0.9676, 0.8686], ["H", "2a", 0.4156, 0.8138, 0.6858], ["O", "2a", 0.0991, 0.7685, 0.7181], ["O", "2a", 0.1553, 0.0046, 0.0543], ["O", "2a", 0.3815, 0.23, 0.4165], ["O", "2a", 0.3968, 0.1965, 0.5882], ["N", "2a", 0.0998, 0.6235, 0.3972], ["N", "2a", 0.1776, 0.878, 0.2715], ["N", "2a", 0.2465, 0.7527, 0.5546], ["N", "2a", 0.3577, 0.1156, 0.4935], ["Cl", "2a", 0.3465, 0.5682, 0.9126]]}}, "values": {"formation_energy_eV_per_atom": -0.221, "energy_above_hull_meV_per_atom": 354, "cohesive_energy_eV_per_atom": 4.46, "band_gap_eV": 2.32, "gap_is_direct": false, "least_direct_gap_eV": 2.35, "density_g_per_cm3": 1.64, "volume_Å3_per_atom": 8.68, "magnetic_order": "none", "covalent_groups_of_non_metals_per_formula_unit": {"C10H15ClN4O4": 1}, "dimensions_of_bonding": 0, "is_polar": true, "nearest_neighbours_Å": {"H–O": 0.99, "C–H": 1.08, "O–N": 1.24, "C–N": 1.33, "C–O": 1.41, "C–Cl": 1.81}, "neighbours": {"C1 and C6": "2 H at 1.09 to 1.10 Å (109 to 110° apart), 1 O at 1.42 to 1.43 Å and 1 C at 1.51 to 1.52 Å (O–C–C 111 to 112°)", "C2, C8 and C10": "2 H at 1.08 to 1.10 Å (109° apart), 1 N at 1.46 Å and 1 C at 1.51 to 1.53 Å (N–C–C 108 to 111°)", "C3": "1 H at 1.08 Å and 2 N at 1.33 and 1.34 Å (N–C–N 113°)", "C4 and C7": "2 N at 1.35 to 1.39 Å and 1 C at 1.41 Å", "C5": "1 H at 1.10 Å, 1 O at 1.41 Å and 2 C at 1.52 and 1.53 Å", "C9": "2 H at 1.09 Å (111° apart), 1 C at 1.52 Å and 1 Cl at 1.81 Å (C–C–Cl 112°)", "H1, H2, H4, H5, H6, H7, H8, H9, H10, H11, H12, H13, H14 and H15": "1 C at 1.08 to 1.10 Å", "H3": "1 O at 0.99 Å, facing 1 N at 1.73 Å (O–H···N 173°)", "O1": "1 H at 0.99 Å and 1 C at 1.41 Å", "O2": "2 C at 1.42 and 1.43 Å (110° apart)", "O3 and O4": "1 N at 1.24 to 1.25 Å", "N1": "2 C at 1.33 and 1.37 Å (106° apart)", "N2": "3 C (1 at 1.35 and 2 at 1.46 Å)", "N3": "3 C (1 at 1.34, 1 at 1.39 and 1 at 1.46 Å)", "N4": "2 O at 1.24 and 1.25 Å (122° apart) and 1 C at 1.38 Å", "Cl": "1 C at 1.81 Å"}, "lowest_mixture_of_other_formulas": [{"formula": "NH4CH2O2N", "space_group": "Ibam", "share_of_atoms": 0.324, "formation_energy_eV_per_atom": -0.731, "structure_is_from": "the Materials Project"}, {"formula": "(NH4)2CO3·H2O", "space_group": "Pnma", "share_of_atoms": 0.25, "formation_energy_eV_per_atom": -0.855, "structure_is_from": "OQMD"}, {"formula": "C", "share_of_atoms": 0.25}, {"formula": "NH4Cl", "space_group": "P-43m", "share_of_atoms": 0.176, "formation_energy_eV_per_atom": -0.706, "structure_is_from": "the Materials Project"}], "energy_above_that_mixture_meV_per_atom": 354}, "measured": ["Measured at an unlisted temperature: a = 9.684 Å, b = 5.292 Å, c = 12.823 Å and β = 106.47° (Gzella et al., Acta Crystallographica E, 2005; COD 2207611). The relaxed volume is 6.3% smaller. In the measured cell, the relaxed fractional coordinates put every atom but H within 0.11 Å of its measured place, and every H within 0.27 Å. A measured place of H is often rough, above all where it was found with X-rays, which hardly see H and put it too near the atom that it is bonded to."], "notes_on_the_results": {"notes": ["DFT reaches this structure both by itself and after a learned potential has taken the relaxation's first steps. No distortion of lower symmetry was looked for, except any that an order of spins or orbitals brings, so the crystal may be unstable against one.", "Its volume ends 6% smaller than in the measured structure from which it began. The calculation leaves out thermal and zero-point expansion.", "The strongest bonds, judged by their lengths, form separate C₁₀H₁₅O₄N₄Cl groups, and the shortest contact between those is H–N at 1.73 Å. Between atoms other than H it is O–N at 2.72 Å.", "No moments survive from a start with parallel spins.", "The band gap is indirect, from a point near k = (0, 0.35, 0.5) to the zone-boundary point k = (0, 0, 0.5). The least direct gap lies at a point near k = (0, 0.35, 0.5). Here k is in the reciprocal axes of the conventional cell."]}, "run_times": {"relaxation_and_ground_state": ["The learned potential PET-MAD, first guess at the structure, which DFT may not use (68 atoms): 34 s on 4 vCPUs (Intel Xeon).", "r²SCAN+rVV10 single point, 2 runs (68 atoms, 18 k-points, spin-polarised): 25 to 34 s each on 16 vCPUs (Intel Xeon).", "r²SCAN+rVV10 relaxation, 4 runs (68 atoms): from 28 s (12 k-points, 8 steps) to 50 s (18 k-points, 14 steps) on 16 vCPUs (Intel Xeon), summing to 2.4 min.", "r²SCAN+rVV10 single point with band energies, 3 runs (68 atoms, 18 k-points): from 11 s (bands at 15 k-points) to 48 s (bands at 56 k-points) on 16 vCPUs, summing to 94 s.", "Together these used 82 vCPU-minutes."]}}